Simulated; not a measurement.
{"formula": "BaTiO3", "space_group": "Pm-3m", "property": "Seebeck coefficient against doping and temperature", "of": {"carriers": "holes"}, "method": {"name": "Boltzmann equation at a constant relaxation time, on HSE06's bands with spin–orbit coupling, as our own script fitted them to its levels and r²SCAN's", "program": "The DFT code and BoltzTraP2 26.3.1", "known_error": "In our only tests with gaps over 1 eV in r²SCAN, on three oxides and TiCoSb, whose gaps reach 2.2 eV, it fell short of all 14 measured coefficients, typically by a third."}, "notes": ["BoltzTraP2 interpolated the bands from 167 k-points that symmetry leaves distinct, and misses further points near the edges by about 1 meV.", "Each mass is that of one parabolic band with as many holes and the same conductivity or Seebeck coefficient.", "While one sign of carrier conducts, the coefficient depends on how the relaxation time changes with energy, and not on its length. The second set of values has scattering in proportion to the density of states, which in doped crystals missed measurements by more, nearly always falling short, and sometimes had the wrong sign.", "Doping only moves the Fermi level in the static crystal's bands, which is crude at 10²¹ per cm³. Phonon drag and polarons are left out, and whether the crystal can be so doped or so heated isn't calculated.", "The remaining notes are on the crystal's structure and ground state.", "A measured crystal that otherwise matches it is reported with a distortion to a lower symmetry, which the calculated one lacks.", "The crystal lies 9 meV per atom above another structure of this formula, a measured one (COD 9016624) in space group R3m.", "A real form can lie above another if it is made at high pressure or temperature. DFT can also misrank two forms, as r²SCAN puts rutile above anatase, and hcp Co above bcc.", "The gap in r²SCAN is typically 20 to 30% too narrow, by our tests."], "caution": "Some of these results are doubtful; see the notes after them.", "structure": {"cell": {"a": 3.994}, "sites": [["Ba", "1a", 0, 0, 0], ["Ti", "1b", 0.5, 0.5, 0.5], ["O", "3c", 0, 0.5, 0.5]], "relaxed_in": "r²SCAN", "starting_structure": "a calculated one from the Materials Project"}, "values": {"net_doping_per_cm3": [1e+18, 1e+19, 1e+20, 1e+21], "seebeck_coefficient_microvolt_per_K": {"300 K": [741, 543, 347, 163], "600 K": [822, 624, 426, 231], "900 K": [865, 667, 468, 272]}, "seebeck_coefficient_with_scattering_by_density_of_states_microvolt_per_K": {"300 K": [667, 469, 279, 131], "600 K": [785, 587, 390, 205], "900 K": [835, 637, 439, 245]}, "conductivity_over_relaxation_time_1e18_per_ohm_m_s": {"300 K": [0.016, 0.16, 1.6, 15], "600 K": [0.015, 0.15, 1.5, 15], "900 K": [0.015, 0.15, 1.5, 15]}, "fermi_level_below_the_valence_band_top_eV": {"300 K": [-0.15, -0.09, -0.03, 0.05], "600 K": [-0.36, -0.24, -0.12, 0.01], "900 K": [-0.59, -0.41, -0.23, -0.04]}, "conductivity_mass_in_electron_masses": {"300 K": [1.8, 1.8, 1.8, 1.8], "600 K": [1.9, 1.9, 1.9, 1.9], "900 K": [1.9, 1.9, 1.9, 1.9]}, "seebeck_mass_in_electron_masses": {"300 K": [6.8, 6.8, 6.9, 6.9], "600 K": [6.4, 6.4, 6.4, 6.3], "900 K": [5.9, 5.9, 5.9, 5.8]}, "highest_power_factor_over_relaxation_time_1e10_W_per_m_K2_s": {"300 K": 41, "600 K": 80, "900 K": 110}, "doping_at_that_power_factor_per_cm3": {"300 K": 1e+21, "600 K": 1e+21, "900 K": 1e+21}, "seebeck_coefficient_at_that_power_factor_microvolt_per_K": {"300 K": 163, "600 K": 231, "900 K": 272}, "gap_of_these_bands_eV": 3.2}, "ground_state": {"method": "r²SCAN", "program": "dft", "energy_above_hull_meV_per_atom": 9, "magnetic_order": "none"}, "notes_on_the_results": {"notes": ["The bands are r²SCAN's, corrected by a fit to HSE06's own levels at 58 k-points. Near the edges the fit misses a point that is left out of it by about 1 meV, on average.", "The bands have a gap of 3.20 eV, against a gap of 2.16 eV in r²SCAN with spin–orbit coupling.", "Within 0.3 eV of their top, the valence bands have maxima at R (one valley, shared by 2 bands), at R (one valley, 0.02 eV lower), at Γ (one valley, shared by 2 bands, 0.03 eV lower) and at Γ (one valley, 0.19 eV lower). Valleys with a barrier of under 15 meV between them count as one.", "The highest power factor is sought among the dopings of 10¹⁷ to 10²¹ per cm³ that give the coefficient the carriers' own sign, and leave the Fermi level within 0.5 eV of the gap. At 300, 600 and 900 K it is still rising at one of those limits."]}, "run_times": {"this_property": ["r²SCAN+SOC single point with band energies, 4 runs (5 atoms, 128 k-points): from 6 s (bands at 5 k-points) to 22 s (bands at 40 k-points) on 4 vCPUs, summing to 57 s.", "r²SCAN+SOC single point with band energies (5 atoms, 128 k-points, bands at 124 k-points): 10 s on 16 vCPUs (AMD EPYC).", "Gaussian-process model of a hybrid's correction to the bands, 3 runs: 1 to 2 s each on 4 vCPUs (AMD EPYC), summing to 4 s.", "HSE06+SOC single point with band energies, 2 runs (5 atoms, 5×5×5 k-mesh, light settings): 4.0 min (bands at 20 k-points) and 5.2 min (bands at 28 k-points) on 16 vCPUs (AMD EPYC).", "BoltzTraP2, band interpolation and Boltzmann transport (5 atoms, 7 bands, 167 irreducible k-points): 7 s on 4 vCPUs (AMD EPYC).", "BoltzTraP2, band interpolation and search for valleys (5 atoms, 7 bands, 167 irreducible k-points): 4 s on 4 vCPUs (AMD EPYC).", "Together these used 2.6 vCPU-hours."]}}